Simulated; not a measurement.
{"formula": "Rb2CoF6", "space_group": "Fm-3m", "property": "infrared spectrum", "method": {"name": "r²SCAN+U (U = 2.3 eV on Co), from the harmonic vibrations at Γ and the Born charges, with those charges from Berry phases, and with the electronic permittivity in HSE06", "program": "dft", "known_error": "In our tests of r²SCAN on 200 measured infrared and Raman lines of 41 crystals, half of the frequencies were within 1.6% and nine in ten within 7%, soft ones worst, but no intensity was compared with a measurement; none of those tests was on a magnet."}, "notes": ["In our tests HSE06's electronic permittivity was 5% below the measured one in MnO, and 7 to 25% below PBEsol+U's in four oxides.", "By symmetry, the optical modes are A1g + Eg + 2T2g, seen in Raman spectra alone; 3T1u, seen in infrared spectra alone; and T1g + T2u, seen in neither.", "Only a few kinds of bond are examined in naming a mode's motion, so it may also stretch others.", "The magnetic order has less symmetry than the atoms, and the modes are averaged over its domains, so any splitting that it causes is left out.", "The lines are at their harmonic, transverse frequencies. Stability away from Γ wasn't calculated. Intensities are areas, averaged over directions and for a mole of the formula as it's written. A relative one has the largest as 100, and is null where symmetry forbids the line. Only the main shares of the kinetic energy are given.", "The remaining notes are on the crystal's structure and ground state.", "In our tests on five chlorides and bromides, the gap in r²SCAN with a U was up to 1.5 eV too narrow. We have tested no fluoride, whose gap may be several eV too narrow.", "r²SCAN+U can choose the wrong magnetic order, or give one to a crystal that really has none.", "With a U, an order of the d orbitals can distort a crystal far more than it really does."], "caution": "The crystal's structure or ground state is in some doubt; see the notes after the results.", "values": {"infrared_active_lines": 3, "strongest_line_cm-1": 634, "its_intensity_km_per_mol": 939, "total_intensity_km_per_mol": 1192, "highest_polar_longitudinal_frequency_cm-1": 672, "lines": [{"frequency_cm-1": 85, "symmetry": "T2g", "relative_intensity": null, "raman_active": true, "kinetic_energy": "Rb 100%"}, {"frequency_cm-1": 91, "symmetry": "T1g", "relative_intensity": null, "raman_active": false, "kinetic_energy": "F 100%", "motion": "turns CoF₆ groups"}, {"frequency_cm-1": 103, "symmetry": "T1u", "relative_intensity": 22, "raman_active": false, "kinetic_energy": "Rb 50%, F 32%, Co 18%"}, {"frequency_cm-1": 247, "symmetry": "T2u", "relative_intensity": null, "raman_active": false, "kinetic_energy": "F 100%", "motion": "bends CoF₆ groups"}, {"frequency_cm-1": 301, "symmetry": "T2g", "relative_intensity": null, "raman_active": true, "kinetic_energy": "F 100%", "motion": "bends CoF₆ groups"}, {"frequency_cm-1": 343, "symmetry": "T1u", "relative_intensity": 5, "raman_active": false, "kinetic_energy": "F 81%, Co 19%", "motion": "bends CoF₆ groups"}, {"frequency_cm-1": 469, "symmetry": "Eg", "relative_intensity": null, "raman_active": true, "kinetic_energy": "F 100%", "motion": "stretches Co–F antisymmetrically"}, {"frequency_cm-1": 575, "symmetry": "A1g", "relative_intensity": null, "raman_active": true, "kinetic_energy": "F 100%", "motion": "stretches Co–F symmetrically"}, {"frequency_cm-1": 634, "symmetry": "T1u", "relative_intensity": 100, "raman_active": false, "kinetic_energy": "F 54%, Co 46%", "motion": "stretches Co–F antisymmetrically"}]}, "structure": {"cell": {"a": 8.422}, "sites": [["Rb", "8c", 0.25, 0.25, 0.25], ["Co", "4a", 0, 0, 0], ["F", "24e", 0.2125, 0, 0]], "relaxed_in": "r²SCAN+U (U = 2.3 eV on Co)", "starting_structure": "a calculated one from the Materials Project"}, "ground_state": {"method": "r²SCAN+U", "program": "dft", "energy_above_hull_meV_per_atom": 0, "magnetic_order": "ferromagnetic", "kind_of_order_is_decided_in_this_method": false}, "notes_on_the_results": {"notes": ["The Born charges, as means over directions and each element's atoms, are 1.22 for Rb, 2.55 for Co and −0.83 for F. A line's dipole needn't follow from the mean Born charges, since their principal values run from −1.36 to −0.57 for F. A flat surface's strongest phonon polariton, at which the permittivity is −1, lies at 660 cm⁻¹.", "The remaining notes are on the crystal's structure and ground state.", "The crystal's relaxation began in space group I4/mmm with 9 atoms in the primitive cell, and ended within 0.03 Å of the higher symmetry of space group Fm-3m.", "The magnetic order is undecided, since the lowest states are too close to rank with confidence."]}, "run_times": {"this_property": ["r²SCAN+U finite-difference Γ-point phonons with their ground state (9 atoms, 5×5×5 k-mesh, spin-polarised): 55 s on 16 vCPUs (AMD EPYC).", "r²SCAN+U single point with Berry-phase polarisation, 6 runs (9 atoms, 5×5×5 k-mesh, spin-polarised): 10 to 24 s each on 4 vCPUs (AMD EPYC), summing to 2.1 min.", "r²SCAN+U single point with Berry-phase polarisation, 2 runs (9 atoms, 5×5×5 k-mesh, spin-polarised): 11 to 15 s each on 16 vCPUs (AMD EPYC).", "HSE06 single point (9 atoms, 3×3×3 k-mesh, spin-polarised): 27 s on 16 vCPUs (AMD EPYC).", "HSE06 DFPT permittivity and Born charges with their ground state (9 atoms, 3×3×3 k-mesh, further k-points of its own for the field's response, spin-polarised): 1.9 min on 16 vCPUs (AMD EPYC).", "Together these used 67 vCPU-minutes."]}}